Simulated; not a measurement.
{"formula": "CaAg2InS4", "space_group": "I-42m", "property": "electric field gradients and quadrupole couplings", "method": {"name": "r²SCAN", "program": "dft", "known_error": "In our tests on 74 crystals, 83 quadrupole couplings of various elements lay typically 10% from the measured ones, and within 25% four times in five, though small ones can be far off."}, "notes": ["The gradients are for atoms at rest. Vzz is the tensor's principal value of largest size. A coupling is the size of eQVzz/h, for the isotope's tabulated quadrupole moment Q (Stone, IAEA, INDC(NDS)-0833, 2021).", "Spin–orbit coupling is left out, which can move the gradients at and beside In. In our tests it moved some heavy elements' by next to nothing, and Bi's in Bi₂Se₃ by over half."], "caution": "Some of these results are doubtful; see the notes after them.", "values": {"sites": {"Ag": {"Vzz_1e21_V_per_m2": 13.1, "asymmetry": 0.0}, "Ca": {"Vzz_1e21_V_per_m2": -2.28, "asymmetry": 0.0, "isotope": "43Ca", "quadrupole_coupling_size_MHz": 2.25, "highest_NQR_line_MHz": 0.482}, "In": {"Vzz_1e21_V_per_m2": -3.89, "asymmetry": 0.0, "Vzz_axis": "along c", "isotope": "115In", "quadrupole_coupling_size_MHz": 72.7, "highest_NQR_line_MHz": 12.1}, "S": {"Vzz_1e21_V_per_m2": -10.4, "asymmetry": 0.26, "isotope": "33S", "quadrupole_coupling_size_MHz": 17.4, "highest_NQR_line_MHz": 8.82}}}, "structure": {"cell": {"a": 6.975, "c": 7.267}, "sites": [["Ag", "4d", 0, 0.5, 0.25], ["Ca", "2a", 0, 0, 0], ["In", "2b", 0, 0, 0.5], ["S", "8i", 0.1984, 0.1984, 0.289]], "relaxed_in": "r²SCAN", "starting_structure": "a calculated one from the Alexandria database"}, "ground_state": {"method": "r²SCAN", "program": "dft", "energy_above_hull_meV_per_atom": 72, "magnetic_order": "none"}, "notes_on_the_results": {"notes": ["By Löwdin's projections, In's p orbital along the axis of Vzz holds 0.56 electrons, and the two across it 0.53 each on average. These counts move charge from anions to cations, so they compare only between sites with like neighbours, and to about 0.03 electron. In our tests an imbalance of under 0.2 electron followed the gradient poorly.", "At Ag, Ca and S, a coarser mesh of k-points may change the gradient by up to a quarter, or by 0.04 × 10²¹ V/m² where it is small."]}, "run_times": {"this_property": ["r²SCAN single point with electric field gradients (8 atoms, 2,304 k-points): 19 s on 16 vCPUs (AMD EPYC).", "r²SCAN single point with electric field gradients (8 atoms, 11×11×11 k-mesh): 20 s on 4 vCPUs (AMD EPYC).", "r²SCAN single point (8 atoms, 8×8×8 k-mesh): 18 s on 4 vCPUs (AMD EPYC).", "Together these used 7.6 vCPU-minutes."]}}